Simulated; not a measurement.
{"formula": "CuScHfS4", "space_group": "Imma", "property": "Seebeck coefficient against doping and temperature", "of": {"carriers": "electrons"}, "method": {"name": "Boltzmann equation at a constant relaxation time, on r²SCAN's bands with spin–orbit coupling", "program": "The DFT code and BoltzTraP2 26.3.1", "known_error": "In our tests on 18 doped crystals with gaps under 1 eV in r²SCAN, it missed 76 measured coefficients by 24 μV/K in the median, and nine in ten by under 100."}, "notes": ["BoltzTraP2 interpolated the bands from 163 k-points that symmetry leaves distinct, and misses further points near the edges by about 2 meV.", "The undoped values hang on the gap, and the coefficient above all on the assumption that electrons and holes have the same relaxation time.", "Each mass is that of one parabolic band with as many electrons and the same conductivity or Seebeck coefficient. Those are of the electrons alone, and count the undoped crystal's own among them.", "The values without an axis are for grains of all orientations side by side.", "While one sign of carrier conducts, the coefficient depends on how the relaxation time changes with energy, and not on its length. The second set of values has scattering in proportion to the density of states, which in doped crystals missed measurements by more, nearly always falling short, and sometimes had the wrong sign.", "Doping only moves the Fermi level in the static crystal's bands, which is crude at 10²¹ per cm³. Phonon drag and polarons are left out, and whether the crystal can be so doped or so heated isn't calculated.", "The remaining notes are on the crystal's structure and ground state.", "r²SCAN puts Cu's and Ag's filled d levels too high, so such a compound's gap is typically 0.6 to 1.1 eV too narrow, and can close."], "caution": "Some of these results are doubtful; see the notes after them.", "structure": {"cell": {"a": 7.343, "b": 7.343, "c": 10.401}, "sites": [["Cu", "4e", 0, 0.25, 0.6202], ["Sc", "4a", 0, 0, 0], ["Hf", "4c", 0.25, 0.25, 0.25], ["S", "8h", 0, 0.0076, 0.2493], ["S", "8i", 0.2442, 0.25, 0.0066]], "relaxed_in": "r²SCAN", "starting_structure": "a calculated one from the Alexandria database"}, "values": {"net_doping_per_cm3": [1e+18, 1e+19, 1e+20, 1e+21], "seebeck_coefficient_microvolt_per_K": {"300 K": [-270, -125, -43, null], "600 K": [-78, -165, -88, null], "900 K": [-36, -82, -132, null]}, "seebeck_coefficient_with_scattering_by_density_of_states_microvolt_per_K": {"300 K": [-212, -66, -8, null], "600 K": [-172, -123, -22, null], "900 K": [-128, -118, -43, null]}, "seebeck_coefficient_by_axis_microvolt_per_K": {"a": {"300 K": [-266, -130, -48, null], "600 K": [-46, -164, -98, null], "900 K": [-27, -79, -146, null]}, "b": {"300 K": [-276, -124, -42, null], "600 K": [-116, -173, -86, null], "900 K": [-64, -103, -129, null]}, "c": {"300 K": [-267, -121, -38, null], "600 K": [-65, -156, -78, null], "900 K": [-12, -60, -118, null]}}, "conductivity_over_relaxation_time_1e18_per_ohm_m_s": {"300 K": [0.13, 1.0, 6.7, null], "600 K": [0.59, 1.0, 6.3, null], "900 K": [1.8, 2.0, 6.0, null]}, "conductivity_over_relaxation_time_by_axis_1e18_per_ohm_m_s": {"a": {"300 K": [0.11, 0.89, 6.5, null], "600 K": [0.56, 0.96, 6.3, null], "900 K": [1.8, 2.0, 6.1, null]}, "b": {"300 K": [0.15, 1.2, 7.6, null], "600 K": [0.64, 1.2, 7.3, null], "900 K": [2.0, 2.2, 6.8, null]}, "c": {"300 K": [0.12, 1.0, 5.8, null], "600 K": [0.56, 0.98, 5.5, null], "900 K": [1.7, 1.8, 5.0, null]}}, "undoped_seebeck_coefficient_microvolt_per_K": {"300 K": -138, "600 K": -52, "900 K": -30}, "undoped_seebeck_coefficient_with_scattering_by_density_of_states_microvolt_per_K": {"300 K": -314, "600 K": -176, "900 K": -129}, "undoped_seebeck_coefficient_by_axis_microvolt_per_K": {"a": {"300 K": -26, "600 K": -17, "900 K": -21}, "b": {"300 K": -241, "600 K": -95, "900 K": -59}, "c": {"300 K": -143, "600 K": -39, "900 K": -6}}, "undoped_conductivity_over_relaxation_time_1e18_per_ohm_m_s": {"300 K": 0.034, "600 K": 0.56, "900 K": 1.8}, "undoped_conductivity_over_relaxation_time_by_axis_1e18_per_ohm_m_s": {"a": {"300 K": 0.034, "600 K": 0.55, "900 K": 1.8}, "b": {"300 K": 0.035, "600 K": 0.61, "900 K": 2.0}, "c": {"300 K": 0.033, "600 K": 0.54, "900 K": 1.7}}, "undoped_carriers_of_each_sign_per_cm3": {"300 K": 2e+17, "600 K": 4.4e+18, "900 K": 1.7e+19}, "fermi_level_above_the_conduction_band_bottom_eV": {"300 K": [-0.02, 0.07, 0.26, null], "600 K": [-0.02, 0.04, 0.24, null], "900 K": [0.02, 0.04, 0.21, null]}, "conductivity_mass_in_electron_masses": {"300 K": [0.23, 0.27, 0.42, null], "600 K": [0.31, 0.32, 0.44, null], "900 K": [0.39, 0.39, 0.48, null]}, "seebeck_mass_in_electron_masses": {"300 K": [0.2, 0.22, 0.31, null], "600 K": [0.24, 0.25, 0.33, null], "900 K": [0.3, 0.31, 0.39, null]}, "highest_power_factor_over_relaxation_time_1e10_W_per_m_K2_s": {"300 K": 2.1, "600 K": 11, "900 K": 26}, "doping_at_that_power_factor_per_cm3": {"300 K": 4e+20, "600 K": 5e+20, "900 K": 6e+20}, "seebeck_coefficient_at_that_power_factor_microvolt_per_K": {"300 K": -33, "600 K": -71, "900 K": -104}, "with_a_coefficient_of_at_least_100_microvolt_per_K": {"highest_power_factor_over_relaxation_time_1e10_W_per_m_K2_s": {"300 K": 1.6, "600 K": 4.9}, "doping_at_that_power_factor_per_cm3": {"300 K": 1e+19, "600 K": 7e+19}, "seebeck_coefficient_at_that_power_factor_microvolt_per_K": {"300 K": -127, "600 K": -100}}, "gap_of_these_bands_eV": 0.18}, "ground_state": {"method": "r²SCAN", "program": "dft", "energy_above_hull_meV_per_atom": 0, "magnetic_order": "none"}, "notes_on_the_results": {"notes": ["The undoped crystal's own electrons and holes change the coefficient by 10 μV/K or more up to 10¹⁸ per cm³ at 300 K, up to 10¹⁹ at 600 K and up to 10¹⁹ at 900 K, and the second set's often at heavier doping and lower temperature too. Those values hang on the gap, and on giving electrons and holes the same relaxation time. r²SCAN usually makes a gap too narrow. HSE06 gives these bands a gap of 0.89 eV.", "The bands have a gap of 0.18 eV, against a gap of 0.18 eV without spin–orbit coupling.", "Within 0.3 eV of their bottom, the conduction bands have minima at Γ (one valley).", "A null Seebeck coefficient at one doping is where the Fermi level would lie over 0.5 eV beyond the gap, which wasn't calculated.", "The highest power factor is sought among the dopings of 10¹⁷ to 10²¹ per cm³ that give the coefficient the carriers' own sign, and leave the Fermi level within 0.5 eV of the gap. At 300, 600 and 900 K it is still rising at one of those limits. At 300 and 600 K its coefficient is under 100 μV/K in size, so the carriers' own conduction of heat would leave a poor thermoelectric."]}, "run_times": {"this_property": ["r²SCAN+SOC single point with band energies, 4 runs (14 atoms, 72 k-points): from 22 s (bands at 27 k-points) to 44 s (bands at 83 k-points) on 16 vCPUs, summing to 1.9 min.", "BoltzTraP2, band interpolation and Boltzmann transport (14 atoms, 10 bands, 163 irreducible k-points): 7 s on 4 vCPUs (Intel Xeon).", "BoltzTraP2, band interpolation and search for valleys (14 atoms, 10 bands, 163 irreducible k-points): 6 s on 4 vCPUs (Intel Xeon).", "Together these used 32 vCPU-minutes."]}}